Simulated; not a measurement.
{"formula": "Y2AuZn16", "space_group": "R3m", "property": "electric field gradients and quadrupole couplings", "method": {"name": "r²SCAN", "program": "dft", "known_error": "These runs use's own PAW data, which differ from the ground state's."}, "notes": ["The gradients are for atoms at rest. Vzz is the tensor's principal value of largest size. A coupling is the size of eQVzz/h, for the isotope's tabulated quadrupole moment Q (Stone, IAEA, INDC(NDS)-0833, 2021). A site's number counts its element's sites in the structure's order.", "Spin–orbit coupling is left out, which can move the gradients at and beside Au. In our tests it moved some heavy elements' by next to nothing, and Bi's in Bi₂Se₃ by over half."], "caution": "Some of these results are doubtful; see the notes after them.", "structure": {"cell": {"a": 8.884, "c": 13.017}, "sites": [["Y", "3a", 0, 0, 0], ["Y", "3a", 0, 0, 0.325], ["Au", "3a", 0, 0, 0.5609], ["Zn", "3a", 0, 0, 0.7657], ["Zn", "9b", 0.1619, 0.8381, 0.1499], ["Zn", "9b", 0.1683, 0.8317, 0.4961], ["Zn", "9b", 0.171, 0.829, 0.8427], ["Zn", "18c", 0.0378, 0.3708, 0.3292]], "relaxed_in": "r²SCAN", "starting_structure": "a calculated one from the Alexandria database"}, "values": {"sites": {"Y1": {"Vzz_1e21_V_per_m2": -0.24, "asymmetry": 0.0}, "Y2": {"Vzz_1e21_V_per_m2": -1.45, "asymmetry": 0.0}, "Au": {"Vzz_1e21_V_per_m2": -6.43, "asymmetry": 0.0, "Vzz_axis": "along c (towards a neighbouring Zn)", "isotope": "197Au", "quadrupole_coupling_size_MHz": 85.1, "highest_NQR_line_MHz": 42.5}, "Zn1": {"Vzz_1e21_V_per_m2": -3.1, "asymmetry": 0.0, "isotope": "67Zn", "quadrupole_coupling_size_MHz": 9.14, "highest_NQR_line_MHz": 2.74}, "Zn2": {"Vzz_1e21_V_per_m2": 1.32, "asymmetry": 0.2, "isotope": "67Zn", "quadrupole_coupling_size_MHz": 3.9, "highest_NQR_line_MHz": 1.16}, "Zn3": {"Vzz_1e21_V_per_m2": 1.15, "asymmetry": 0.88, "isotope": "67Zn", "quadrupole_coupling_size_MHz": 3.39, "highest_NQR_line_MHz": 0.914}, "Zn4": {"Vzz_1e21_V_per_m2": -1.51, "asymmetry": 0.84, "isotope": "67Zn", "quadrupole_coupling_size_MHz": 4.47, "highest_NQR_line_MHz": 1.21}, "Zn5": {"Vzz_1e21_V_per_m2": -3.15, "asymmetry": 0.81, "isotope": "67Zn", "quadrupole_coupling_size_MHz": 9.3, "highest_NQR_line_MHz": 2.54}}}, "ground_state": {"method": "r²SCAN", "program": "dft", "energy_above_hull_meV_per_atom": 0, "magnetic_order": "none"}, "notes_on_the_results": {"notes": ["At Au, a coarser mesh of k-points changes the gradient by 7%.", "By Löwdin's projections in the DFT code, Au's d orbitals hold 9.75 electrons, and dxy + dx²−y² − (dxz + dyz)/2 − dz² is +0.01, with z along the axis of Vzz. These counts move charge from anions to cations, so they compare only between sites with like neighbours, and to about 0.03 electron. A positive imbalance makes Vzz more positive, but uneven p orbitals, which aren't counted, often outweigh it.", "The gradient at Au is less sure than the known error says. Those of linear gold(I) were 11 to 38% too small, and those of square-planar gold(III) up to 1.9 mm/s off, most of all where the measured one is near zero.", "At Y1, Y2, Zn1, Zn2, Zn3, Zn4 and Zn5, a coarser mesh of k-points may change the gradient by up to a quarter, or by 0.04 × 10²¹ V/m² where it is small.", "Where the asymmetry is near 1, Vzz's sign and axis say little."]}, "run_times": {"this_property": ["r²SCAN single point with electric field gradients (19 atoms, 686 k-points): 3.4 min on 4 vCPUs (Intel Xeon).", "r²SCAN single point with electric field gradients on a coarser k-mesh as a check (19 atoms, 400 k-points): 44 s on 4 vCPUs (Intel Xeon).", "r²SCAN single point (19 atoms, 400 k-points): 32 s on 16 vCPUs (AMD EPYC).", "Together these used 25 vCPU-minutes."]}}